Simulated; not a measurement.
{"fragment": "Cu(iPr-amd)", "formula": "CuC8H17N2", "covered_by": "CH3*, 12 in the cell, or 6.6 a nm²", "abbreviations": {"iPr-amd": "N,N'-diisopropylacetamidinate, C8H17N2"}, "face": "θ-CuAl₂(001)", "about": "Part of a network of reactions for the thermal atomic layer deposition of CuAl2 on itself. The slab was cut from the crystal at rev-vdW-DF2's lattice (a = 6.044, c = 4.870 Å), and is 7.1 Å thick, with its lowest 55% of atoms held and Al outermost. In rev-vdW-DF2 it had the lowest surface energy of 29 endings of 9 low-index faces that aren't polar, each in its smallest cell, at chemical potentials midway between those of the film's equilibria with its two neighbouring solids. In rev-vdW-DF2's tests of this slab with Cl, CO and an adatom, a finer k-mesh than the energies' moved an energy of adsorption by up to 0.07 eV (5.8%), a wider cell (where the site was the same) by 0.02 eV (1.8%), and more held layers by 0.10 eV (8.0%), where the percentages are of those energies' mean size. The film is taken to be this form of the crystal, though it may grow in another, or be amorphous.", "method": "Plane-wave PAW DFT in our DFT code. rev-vdW-DF2 made the structures and vibrations, from starts that learned potentials proposed, and r²SCAN+rVV10, optB88-vdW and RPBE are single points on those structures. optB88-vdW is close kin to rev-vdW-DF2, so their agreement shows little. RPBE has no dispersion, so it binds large fragments too weakly, to the slab and to each other. A star marks what is adsorbed. Energies are electronic, with no zero-point energy unless they say so. PET-MAD ran with D3 dispersion. The slab is Al80Cu30, with its lowest 60 atoms held, in a cell of 1.83 nm² by 25 Å, with a dipole correction. Its k-mesh is 2×2 shifted for structures and 3×3 for energies, which are extrapolated from a Gaussian smearing of 0.2 eV. Each energy had a search for lower electronic states. rev-vdW-DF2's also tested for a magnet, and the other methods have spin only where it found one. In a bond or a structure the slab's atoms are marked (s) and the layer's (l), and z is from the slab's highest atom under the layer alone. Atoms count as bonded within 1.22 times the sum of their covalent radii plus 0.1 Å, and hollows of different stacking aren't told apart. Wavenumbers are with the slab held still, so by the reduced mass the stretch of a bond to one of its atoms is too low, by up to about half where that atom is much the lighter. The layer is held still too, so the stretch of a heavy atom's bond to one of its light atoms can be several times too low. The layer's copies are spectators, and whatever the equation names is added to them. Every structure has that same count, which stay whole on the slab but are arranged anew, and its energy is taken against the layer alone, as its own search arranged it, which needn't be the lowest way. What is added can squeeze the spectators into the rest of a small cell, which can cost more than on a wide face at this coverage. Only a metal atom that is added, bare or in a complex, may bond to spectators, and not if one of its ligands is their like. Any other bond to one counts as another species, and so as another step. Whether such a layer would form, or last at a process's temperature, isn't tested here.", "the_layer_alone_in_rev-vdW-DF2": {"copies_by_their_bonds": {"C to 1 Al": 12}, "it_rebuilds_the_face": "It moves atoms of the slab by up to about 1.0 Å."}, "known_errors": ["Against 9 binding energies of H, O and small molecules on Ru, Rh and Ir, derived from measurements, the mean absolute error was 0.33 eV (29% of the mean size) in rev-vdW-DF2, 0.49 (43%) in r²SCAN+rVV10, 0.33 (29%) in optB88-vdW and 0.29 (25%) in RPBE. In rev-vdW-DF2, all of them were too strong. RPBE's error is mostly that of NH₃ and two alkanes, which it binds too weakly or not at all. In rev-vdW-DF2, 7 differences between them of over 0.2 eV (0.61 on average) were 25% off, and 100% had the right sign. So rev-vdW-DF2 missed our pass mark (0.2 eV and 25%, with differences under 50% off and 85% right in sign). Trends between faces are barely tested. No measured case had a halogen, a precursor or a large ligand, or was on Mo or a compound.", "In all 26 whole reactions that were checked against tabulated enthalpies (of metal halides, carbonyls and RuO₄), all four methods put the way from the gaseous precursor to the film too far uphill, by a mean 1.6 to 1.9 eV a molecule (47% to 57% of the mean size). Their spread doesn't show this error, and how it's shared among the steps is unknown.", "That check is of clean faces. Among spectators only two values were checked, water's binding among O on Ru and CO's barrier to burning among O on Rh (with 0.44 of a layer, against the measured 0.5), and the mean absolute error was 0.18 eV (20% of the mean size) in rev-vdW-DF2, 0.33 (37%) in r²SCAN+rVV10, 0.18 (21%) in optB88-vdW and 0.27 (30%) in RPBE. These are too few for a pass.", "A lower arrangement may exist. A fragment that is no step's reactant has seldom had such a start.", "Of 161 random states and tops on covered faces, a search twice as long from another seed found one lower by over 0.1 eV for 29 (18%), by 1.12 eV at most, and only a higher one for 25. It found one for 1 of the 2 that had none.", "In 14 random cases with no spin in the narrower cells, VASP's r²SCAN+rVV10 gave the saddles' heights over their two ends within 0.008 eV of this program's on average (1.0% of their mean size), and 0.04 eV at worst."], "search": "The learned potential PET-MAD relaxed 56 starts, and then 32 changes to the lowest. The starts brought the free molecule down onto the layer or into a hole in it, or took its poses from the clean face, so a lower form may lie behind a barrier. Another learned potential relaxed the lowest again. DFT relaxed 3 of the proposed structures.", "reaction": "Cu(iPr-amd)(g) → Cu(iPr-amd)*", "its_energy_eV": {"covered": {"rev-vdW-DF2": -3.27, "r²SCAN+rVV10": -3.6, "optB88-vdW": -3.49, "RPBE": -0.35, "range": "3.25 eV, 121% of their mean size (0.33 eV without RPBE)", "signs": "agree"}, "clean": {"rev-vdW-DF2": -4.31, "r²SCAN+rVV10": -4.68, "optB88-vdW": -4.43, "RPBE": -2.87}}, "rise_from_the_clean_face_eV": {"rev-vdW-DF2": 1.04, "r²SCAN+rVV10": 1.07, "optB88-vdW": 0.94, "RPBE": 2.52, "range": "1.58 eV, 113% of their mean size (0.13 eV without RPBE)", "signs": "agree"}, "entrance": "PET-MAD pressed the molecule through the layer onto the slab and lifted it off in several ways, and DFT relaxed only the highest point of the lowest one or two, with the height of its centre held and springs that keep its bonds from stretching far, which can raise it. A point whose layer then moved by over 0.8 Å is passed over, so the easiest way in may be lower. It lay 4.9 Å from the slab, and at -0.60 eV against the free molecule in rev-vdW-DF2. So no clear barrier over the gas was seen, but the potential may hide one further in. The layer moved by up to 0.3 Å in that relaxation, so a point further in may lie higher.", "in_rev-vdW-DF2": {"bonded": "Cu to 4 Al and 1 Cu; N to 1 Al", "bonded_on_the_clean_face": "Cu to 4 Al and 1 Cu; N to 1 Al", "bonds_to_the_slab_Å": {"Cu1–Cu(s)": [2.35], "Cu1–Al(s)": [2.52, 2.54, 2.58, 2.73], "N18–Al(s)": [1.94]}, "own_bonds_Å": {"C2–C6": 1.51, "Cu1–N7": 1.93, "C6–N7": 1.33, "N7–C8": 1.48, "C8–C10": 1.52, "C8–C14": 1.53, "C6–N18": 1.36, "N18–C19": 1.49, "C19–C21": 1.53, "C19–C25": 1.54}, "bader_charge_e": -1.07, "bader_charges_e": {"Cu1": -0.39, "C2": 0.02, "C6": 1.01, "N7": -1.11, "C8": 0.35, "C10": 0.02, "C14": 0.02, "N18": -1.35, "C19": 0.33, "C21": 0.01, "C25": 0.02}, "work_function_eV": {"the_layer_alone": 4.49, "with_it": 3.97}, "to_the_nearest_spectators_Å": ["H11–H(l) 2.14", "H24–H(l) 2.14", "H16–H(l) 2.15"], "structure_Å": "Cu1 0.00 0.00 0.85; C2 -1.92 1.17 4.48; H3 -1.88 0.29 5.13; H4 -2.87 1.67 4.63; H5 -1.13 1.86 4.81; C6 -1.68 0.78 3.03; N7 -0.46 0.38 2.69; C8 0.61 0.33 3.71; H9 0.16 0.20 4.70; C10 1.51 -0.87 3.47; H11 1.89 -0.87 2.44; H12 2.37 -0.86 4.16; H13 0.96 -1.82 3.63; C14 1.40 1.64 3.69; H15 0.76 2.51 3.91; H16 1.83 1.79 2.69; H17 2.22 1.61 4.42; N18 -2.67 0.85 2.11; C19 -4.08 1.10 2.53; H20 -4.66 0.90 1.62; C21 -4.37 2.57 2.88; H22 -4.31 3.19 1.97; H23 -3.68 3.00 3.62; H24 -5.39 2.67 3.27; C25 -4.62 0.12 3.58; H26 -4.30 0.32 4.60; H27 -4.33 -0.91 3.33; H28 -5.72 0.17 3.57; Cu(s) -0.43 -0.10 -1.46; Al(s) -2.39 0.61 0.21; Al(s) 1.37 1.52 -0.62; Al(s) -1.50 -2.14 0.06; Al(s) 1.44 -1.66 -0.50; H(l) 3.44 -2.33 2.26; H(l) -7.03 2.85 1.89; H(l) 3.95 1.73 2.37"}, "doubts": ["Some of these results are doubtful; see the notes after them."], "notes_on_the_results": {"doubts": ["Cu(iPr-amd)*, with the layer, moves an atom of the slab by about 1.0 Å, so it doesn't simply lie on the face as that was cut."]}, "run_times": ["a search for a fragment's layers with the learned potential PET-MAD (210 atoms): 7,570 s on 16 vCPUs (AMD EPYC).", "anneals by molecular dynamics, and relaxations with a learned potential, and not DFT (158 atoms): 122 s on one shared H100.", "relaxations with a learned potential, and not DFT, 2 runs (158 to 186 atoms): 2 s each on one shared H100.", "rev-vdW-DF2 relaxation of a slab in our DFT code, 8 runs (158 to 186 atoms): 100 to 377 s each on 16 vCPUs (AMD EPYC, Intel Xeon).", "rev-vdW-DF2 single point on a slab in our DFT code, with a search for lower electronic states, 7 runs (158 to 186 atoms): 40 to 1,761 s each on 16 vCPUs (AMD EPYC, Intel Xeon).", "a search for a fragment's poses with the learned potential PET-MAD (138 atoms): 2,123 s on 16 vCPUs (Intel Xeon).", "a search for a fragment's poses among spectators with the learned potential PET-MAD (186 atoms): 3,642 s on 16 vCPUs (Intel Xeon).", "r²SCAN+rVV10 single point on a slab in our DFT code, with a search for lower electronic states, 4 runs (158 to 186 atoms): 226 to 612 s each on 16 vCPUs (AMD EPYC, Intel Xeon).", "optB88-vdW single point on a slab in our DFT code, with a search for lower electronic states, 4 runs (158 to 186 atoms): 89 to 399 s each on 16 vCPUs (AMD EPYC, Intel Xeon).", "RPBE single point on a slab in our DFT code, with a search for lower electronic states, 4 runs (158 to 186 atoms): 58 to 277 s each on 16 vCPUs (AMD EPYC, Intel Xeon).", "rev-vdW-DF2 force constants of an adsorbate by finite differences in our DFT code, 5 runs (186 atoms): 701 to 2,203 s each on 16 vCPUs (AMD EPYC, Intel Xeon).", "rev-vdW-DF2 relaxation with a molecule's height held in our DFT code, with the learned potential PET-MAD choosing the steps, 2 runs (186 atoms): 336 to 1,272 s each on 16 vCPUs (Intel Xeon)."]}